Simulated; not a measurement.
{"formula": "Y3Mg3IrCuZn", "space_group": "P-6", "property": "Mössbauer parameters", "of": {"nucleus": "193Ir"}, "method": {"name": "r²SCAN", "program": "dft", "known_error": "These runs use's own PAW data, which differ from the ground state's."}, "notes": ["Spin–orbit coupling is left out, which can move the gradients at and beside Ir. In our tests it moved some heavy elements' by next to nothing, and Bi's in Bi₂Se₃ by over half."], "values": {"sites": {"Ir": {"isomer_shift_mm_per_s": 2.19, "quadrupole_splitting_mm_per_s": 4.31, "Vzz_1e21_V_per_m2": 27.9, "asymmetry": 0, "Vzz_axis": "along c"}}}, "structure": {"cell": {"a": 7.552, "c": 3.935}, "sites": [["Y", "3j", 0.3103, 0.0689, 0], ["Mg", "3k", 0.0887, 0.6639, 0.5], ["Ir", "1b", 0, 0, 0.5], ["Cu", "1c", "1/3", "2/3", 0], ["Zn", "1f", "2/3", "1/3", 0.5]], "relaxed_in": "r²SCAN", "starting_structure": "a calculated one from the Open Quantum Materials Database"}, "ground_state": {"method": "r²SCAN", "program": "dft", "energy_above_hull_meV_per_atom": 0, "magnetic_order": "none"}, "notes_on_the_results": {"notes": ["The parameters are for atoms at rest. Velocities are for the γ ray of 73 keV. The splitting has the sign of eQVzz, for the ground level's tabulated quadrupole moment Q of +751 mb (Stone, IAEA, INDC(NDS)-0833, 2021).", "By Löwdin's projections in the DFT code, Ir's d orbitals hold 8.29 electrons, and dxy + dx²−y² − (dxz + dyz)/2 − dz² is +0.05, with z along the axis of Vzz. These counts move charge from anions to cations, so they compare only between sites with like neighbours, and to about 0.03 electron. A positive imbalance makes Vzz more positive, but uneven p orbitals, which aren't counted, often outweigh it.", "The isomer shift is against Ir metal, from the density at the nucleus by a straight line that is fitted to the measured shifts of 7 sites. So few sites make the known error itself unsure, and five of them are complex ions, which we calculated in salts of our own choice."]}, "run_times": {"this_property": ["r²SCAN single point with electric field gradients (9 atoms, 2,541 k-points): 2.5 min on 4 vCPUs (Intel Xeon).", "r²SCAN single point with electric field gradients on a coarser k-mesh as a check (9 atoms, 1,200 k-points): 2.1 min on 4 vCPUs (Intel Xeon).", "r²SCAN single point (9 atoms, 637 k-points): 38 s on 4 vCPUs (AMD EPYC).", "Together these used 21 vCPU-minutes."]}}